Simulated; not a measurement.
{"formula": "KNaY2Cl8", "space_group": "P2/m", "property": "effective masses", "method": {"name": "r²SCAN+rVV10 without spin–orbit coupling or phonons, as the bare bands' conductivity masses, averaged over each edge's carriers at 300 K", "program": "The DFT code and BoltzTraP2 26.3.1", "known_error": "We have no test on bands as narrow as its holes', whose masses depend strongly on the functional, and whose real carriers often hop as small polarons, while in our tests the electrons' masses of 12 semiconductors were 8% off HSE06's."}, "notes": ["A carrier's mass is the harmonic mean over directions.", "The distance to the next band is the least at one k-point, among the states within 0.1 eV of the edge.", "Coordinates of k are in the reciprocal axes of the conventional cell.", "The remaining notes are on the crystal's structure and ground state.", "The gap of a halide in r²SCAN+rVV10 is typically 25 to 35% too narrow, by our tests."], "caution": "Some of these results are doubtful; see the notes after them.", "values": {"electron_mass_mₑ": 1.7, "electron_masses_by_direction_mₑ": {"along b": 0.6, "at 13° from a": 9.8, "at 13° from the normal to the ab plane": 43}, "electron_density_of_states_mass_mₑ": 3.9, "effective_density_of_conduction_states_at_300_K_per_cm3": 1.9e+20, "conduction_bottom_at": "Γ", "distance_to_the_next_conduction_band_eV": 0.53, "hole_mass_mₑ": 13, "hole_masses_by_direction_mₑ": {"at 2° from the normal to the ab plane": 9.0, "along b": 13, "at 2° from a": 20}, "hole_density_of_states_mass_mₑ": 17, "effective_density_of_valence_states_at_300_K_per_cm3": 1.8e+21, "valence_top_at": "zone-boundary point k = (0.5, 0, 0)", "distance_to_the_next_valence_band_eV": 0.0}, "structure": {"cell": {"a": 6.299, "b": 8.189, "c": 6.678, "beta": 92.55}, "sites": [["K", "1a", 0, 0, 0], ["Na", "1b", 0, 0.5, 0], ["Y", "2l", 0.5, 0.255, 0.5], ["Cl", "2m", 0.2733, 0, 0.6309], ["Cl", "2n", 0.2675, 0.5, 0.6461], ["Cl", "4o", 0.2638, 0.2694, 0.1752]], "relaxed_in": "r²SCAN+rVV10", "starting_structure": "a calculated one from the Alexandria database"}, "ground_state": {"method": "r²SCAN+rVV10", "program": "dft", "energy_above_hull_meV_per_atom": 53, "magnetic_order": "none"}, "notes_on_the_results": {"notes": ["A check of the slopes at some points suggests that the interpolation makes the holes about 10% too heavy."]}, "run_times": {"this_property": ["r²SCAN+rVV10 single point with band energies, 5 runs (12 atoms, 36 k-points): from 6 s (bands at 252 k-points) to 33 s (bands at 320 k-points) on 16 vCPUs, summing to 97 s.", "r²SCAN+rVV10 single point with band energies (12 atoms, 36 k-points, bands at 13 k-points): 15 s on 4 vCPUs (Intel Xeon).", "BoltzTraP2, band interpolation and Boltzmann transport (12 atoms, 8 bands, 571 irreducible k-points): 20 s on 4 vCPUs (AMD EPYC).", "Together these used 28 vCPU-minutes."]}}